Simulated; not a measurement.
{"formula": "PtSn", "space_group": "P6_3/mmc", "property": "relaxed structure and ground state", "method": {"name": "revPBE", "program": "dft", "in_general": "The crystal is relaxed with density functional theory in a plane-wave PAW code, using revPBE, a GGA functional, with spin. DFT starts from a learned potential's guess (PET-MAD or PET-OMat) where that lies near the starting structure, and from the starting structure too where the guess goes far. A few collinear magnetic orders are tried wherever a moment survives, and the relaxation keeps the starting symmetry unless such an order lowers it. All this is at 0 K, for perfectly ordered crystals, without zero-point energy, spin–orbit coupling, a Hubbard U or long-range dispersion forces."}, "structure": {"cell": {"a": 4.206, "c": 5.534}, "sites": [["Pt", "2a", 0, 0, 0], ["Sn", "2c", "1/3", "2/3", 0.25]], "relaxed_in": "revPBE", "starting_structure": "a measured one from the Crystallography Open Database", "before_relaxation": {"space_group": "P6_3/mmc", "cell": {"a": 4.108, "c": 5.45}, "sites": [["Pt", "2a", 0, 0, 0], ["Sn", "2c", "1/3", "2/3", 0.25]]}}, "values": {"volume_Å3_per_atom": 21.2, "density_g_per_cm3": 12.29, "formation_energy_eV_per_atom": -0.552, "band_gap_eV": 0.0, "magnetic_order": "none"}, "measured": ["Measured at an unlisted temperature: a = 4.108 Å and c = 5.450 Å (Durussel et al., Journal of Alloys and Compounds 215, 175, 1994; COD 1539840). The relaxed volume is 6.4% larger."], "notes_on_the_results": {"notes": ["Relaxed PtSn: space group P6_3/mmc, 4 atoms in the primitive cell, 21.20 Å³ per atom, 12.29 g/cm³", "Neighbours: Pt has 2 Pt at 2.77 Å and 6 Sn at 2.79 Å. Sn has 6 Pt at 2.79 Å. The shortest Sn–Sn distance is 3.68 Å.", "Formation energy: −0.552 eV per atom, from fcc Pt (space group Fm-3m) and grey Sn (space group Fd-3m).", "Magnetism: no moments. No lower state came from starting with parallel spins.", "Band gap (revPBE): none, so it is a metal. The density of states at the Fermi level, averaged over about 0.1 eV, is 0.39 per eV per atom."]}, "run_times": {"this_calculation": ["revPBE single point, 4 runs (4 atoms): from 3 s (180 k-points, spin-polarised) to 4 s (567 k-points, spin-polarised, light settings) on 4 vCPUs (AMD EPYC), summing to 13 s.", "revPBE relaxation, 2 runs (4 atoms): 5 s (567 k-points, 6 steps) and 11 s (3,072 k-points, 5 steps) on 4 vCPUs (AMD EPYC).", "revPBE single point with band energies (4 atoms, 700 k-points, bands at 218 k-points): 6 s on 4 vCPUs (AMD EPYC).", "Together these used 2.3 vCPU-minutes."]}}